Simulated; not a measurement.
{"formula": "MgMoO4", "space_group": "P2/c", "property": "permittivity and refractive index", "units": {}, "notes": ["The starting structure is a calculated one from the Materials Cloud three-dimensional crystals database, as copied in the data set Massive Atomic Diversity, with 12 atoms in the primitive cell.", "This is the dense wolframite form. The usual form is in C2/m, and is calculated apart.", "The ground states with a U are in PBE+U (U = 4.38 eV on Mo).", "A method without structure_from relaxed the crystal itself. Its time sums all of its runs on this crystal, with any search of magnetic orders. A method with structure_from starts from that ground state, whose runs its time leaves out, and so does one with relaxed_again_from, which then relaxes the crystal by its own method. Runs on elements and free atoms, which many crystals share, are mostly left out too. Machines differ, so like runs' times can differ severalfold. K-points are counted before symmetry."], "notes_on_several_methods": [{"methods": ["B3LYP", "HSE06", "HSE06+D3", "HSEsol", "PBE0", "r²SCAN0", "r²SCANh"], "note": "The force constants come from a coarser k-mesh than usual, and are corrected by the change that r²SCAN shows between the two."}], "caution": "Some of these results are doubtful; see the notes after them.", "calculated": {"the local density approximation": [{"method": "LDA", "program": "our DFT code", "structure_from": "LDA", "calculation": "the dielectric response", "qualified_as": {"refractive index": "of the electrons alone, at long wavelengths", "birefringence": "of the electrons alone, at long wavelengths; in size"}, "caution": "Some of these results are doubtful; see the notes after them.", "values": {"static permittivity": 14.5, "electronic permittivity": 4.93, "refractive index": 2.22, "birefringence": 0.279}, "details": {"static permittivity": "a mean over directions, with 12.2 along a, 11.6 across it in the plane of a and b, and 19.9 normal to that of the calculated P2/c cell", "electronic permittivity": "a mean over directions, with 4.41 along a, 4.72 across it in the plane of a and b, and 5.66 normal to that of the calculated P2/c cell", "refractive index": "a mean over directions, with 2.1 along a, 2.17 across it in the plane of a and b, and 2.38 normal to that of the calculated P2/c cell"}, "vCPU_hours": 0.062, "longest_run": "Our DFT code, LDA DFPT Γ-point phonons, permittivity and Born charges with their ground state (12 atoms, 108 k-points, further k-points of its own for the field's response): 14 s on 16 vCPUs (AMD EPYC)"}], "GGAs": [{"method": "BLYP", "program": "our DFT code", "structure_from": "BLYP", "calculation": "the dielectric response", "qualified_as": {"refractive index": "of the electrons alone, at long wavelengths", "birefringence": "of the electrons alone, at long wavelengths; in size"}, "caution": "Some of these results are doubtful; see the notes after them.", "values": {"static permittivity": 16.7, "electronic permittivity": 4.71, "refractive index": 2.17, "birefringence": 0.288}, "details": {"static permittivity": "a mean over directions, with 14.3 along a, 13 across it in the plane of a and b, and 22.9 normal to that of the calculated P2/c cell", "electronic permittivity": "a mean over directions, with 4.22 along a, 4.44 across it in the plane of a and b, and 5.49 normal to that of the calculated P2/c cell", "refractive index": "a mean over directions, with 2.05 along a, 2.11 across it in the plane of a and b, and 2.34 normal to that of the calculated P2/c cell"}, "vCPU_hours": 0.076, "longest_run": "Our DFT code, BLYP DFPT Γ-point phonons, permittivity and Born charges with their ground state (12 atoms, 108 k-points, further k-points of its own for the field's response): 17 s on 16 vCPUs (AMD EPYC)"}, {"method": "PBE", "program": "our DFT code", "structure_from": "PBE", "calculation": "the dielectric response", "qualified_as": {"refractive index": "of the electrons alone, at long wavelengths", "birefringence": "of the electrons alone, at long wavelengths; in size"}, "values": {"static permittivity": 16.1, "electronic permittivity": 4.76, "refractive index": 2.18, "birefringence": 0.28}, "details": {"static permittivity": "a mean over directions, with 14 along a, 12.6 across it in the plane of a and b, and 21.6 normal to that of the calculated P2/c cell", "electronic permittivity": "a mean over directions, with 4.27 along a, 4.52 across it in the plane of a and b, and 5.5 normal to that of the calculated P2/c cell", "refractive index": "a mean over directions, with 2.07 along a, 2.13 across it in the plane of a and b, and 2.35 normal to that of the calculated P2/c cell"}, "vCPU_hours": 0.42, "longest_run": "Our DFT code, PBE DFPT Γ-point phonons, permittivity and Born charges with their ground state (12 atoms, 108 k-points): 95 s on 16 vCPUs (Intel Xeon)"}, {"method": "PBEsol", "program": "our DFT code", "structure_from": "PBEsol", "calculation": "the dielectric response", "qualified_as": {"refractive index": "of the electrons alone, at long wavelengths", "birefringence": "of the electrons alone, at long wavelengths; in size"}, "caution": "Some of these results are doubtful; see the notes after them.", "values": {"static permittivity": 15.2, "electronic permittivity": 4.87, "refractive index": 2.21, "birefringence": 0.278}, "details": {"static permittivity": "a mean over directions, with 13.1 along a, 12 across it in the plane of a and b, and 20.4 normal to that of the calculated P2/c cell", "electronic permittivity": "a mean over directions, with 4.36 along a, 4.65 across it in the plane of a and b, and 5.6 normal to that of the calculated P2/c cell", "refractive index": "a mean over directions, with 2.09 along a, 2.16 across it in the plane of a and b, and 2.37 normal to that of the calculated P2/c cell"}, "vCPU_hours": 0.058, "longest_run": "Our DFT code, PBEsol DFPT Γ-point phonons, permittivity and Born charges with their ground state (12 atoms, 108 k-points, further k-points of its own for the field's response): 13 s on 16 vCPUs (AMD EPYC)"}, {"method": "revPBE", "program": "our DFT code", "structure_from": "revPBE", "calculation": "the dielectric response", "qualified_as": {"refractive index": "of the electrons alone, at long wavelengths", "birefringence": "of the electrons alone, at long wavelengths; in size"}, "caution": "Some of these results are doubtful; see the notes after them.", "values": {"static permittivity": 16.9, "electronic permittivity": 4.67, "refractive index": 2.16, "birefringence": 0.277}, "details": {"static permittivity": "a mean over directions, with 15.1 along a, 13.2 across it in the plane of a and b, and 22.4 normal to that of the calculated P2/c cell", "electronic permittivity": "a mean over directions, with 4.19 along a, 4.42 across it in the plane of a and b, and 5.4 normal to that of the calculated P2/c cell", "refractive index": "a mean over directions, with 2.05 along a, 2.1 across it in the plane of a and b, and 2.32 normal to that of the calculated P2/c cell"}, "vCPU_hours": 0.12, "longest_run": "Our DFT code, revPBE DFPT Γ-point phonons, permittivity and Born charges with their ground state (12 atoms, 108 k-points, further k-points of its own for the field's response): 27 s on 16 vCPUs (AMD EPYC)"}, {"method": "RPBE", "program": "our DFT code", "structure_from": "RPBE", "calculation": "the dielectric response", "qualified_as": {"refractive index": "of the electrons alone, at long wavelengths", "birefringence": "of the electrons alone, at long wavelengths; in size"}, "caution": "Some of these results are doubtful; see the notes after them.", "values": {"static permittivity": 17.2, "electronic permittivity": 4.64, "refractive index": 2.15, "birefringence": 0.276}, "details": {"static permittivity": "a mean over directions, with 15.5 along a, 13.4 across it in the plane of a and b, and 22.7 normal to that of the calculated P2/c cell", "electronic permittivity": "a mean over directions, with 4.17 along a, 4.38 across it in the plane of a and b, and 5.37 normal to that of the calculated P2/c cell", "refractive index": "a mean over directions, with 2.04 along a, 2.09 across it in the plane of a and b, and 2.32 normal to that of the calculated P2/c cell"}, "vCPU_hours": 0.093, "longest_run": "Our DFT code, RPBE DFPT Γ-point phonons, permittivity and Born charges with their ground state (12 atoms, 96 k-points, further k-points of its own for the field's response): 21 s on 16 vCPUs (Intel Xeon)"}], "GGAs with dispersion forces": [{"method": "PBE+D3", "program": "our DFT code", "structure_from": "PBE+D3", "calculation": "the dielectric response", "qualified_as": {"refractive index": "of the electrons alone, at long wavelengths", "birefringence": "of the electrons alone, at long wavelengths; in size"}, "values": {"static permittivity": 15.3, "electronic permittivity": 4.81, "refractive index": 2.19, "birefringence": 0.281}, "details": {"static permittivity": "a mean over directions, with 13.1 along a, 11.9 across it in the plane of a and b, and 20.8 normal to that of the calculated P2/c cell", "electronic permittivity": "a mean over directions, with 4.3 along a, 4.59 across it in the plane of a and b, and 5.55 normal to that of the calculated P2/c cell", "refractive index": "a mean over directions, with 2.07 along a, 2.14 across it in the plane of a and b, and 2.35 normal to that of the calculated P2/c cell"}, "vCPU_hours": 0.48, "longest_run": "Our DFT code, PBE+D3 DFPT Γ-point phonons, permittivity and Born charges with their ground state (12 atoms, 108 k-points): 1.8 min on 16 vCPUs (AMD EPYC)"}, {"method": "revPBE+D3", "program": "our DFT code", "structure_from": "revPBE+D3", "calculation": "the dielectric response", "qualified_as": {"refractive index": "of the electrons alone, at long wavelengths", "birefringence": "of the electrons alone, at long wavelengths; in size"}, "caution": "Some of these results are doubtful; see the notes after them.", "values": {"static permittivity": 15.2, "electronic permittivity": 4.77, "refractive index": 2.19, "birefringence": 0.281}, "details": {"static permittivity": "a mean over directions, with 13.1 along a, 11.8 across it in the plane of a and b, and 20.7 normal to that of the calculated P2/c cell", "electronic permittivity": "a mean over directions, with 4.26 along a, 4.56 across it in the plane of a and b, and 5.5 normal to that of the calculated P2/c cell", "refractive index": "a mean over directions, with 2.06 along a, 2.14 across it in the plane of a and b, and 2.35 normal to that of the calculated P2/c cell"}, "vCPU_hours": 0.058, "longest_run": "Our DFT code, revPBE+D3 DFPT Γ-point phonons, permittivity and Born charges with their ground state (12 atoms, 108 k-points, further k-points of its own for the field's response): 13 s on 16 vCPUs (AMD EPYC)"}], "meta-GGAs": [{"method": "r²SCAN", "program": "our DFT code", "structure_from": "r²SCAN", "calculation": "the dielectric response", "qualified_as": {"refractive index": "of the electrons alone, at long wavelengths", "birefringence": "of the electrons alone, at long wavelengths; in size"}, "values": {"static permittivity": 14.5, "electronic permittivity": 4.49, "refractive index": 2.12, "birefringence": 0.26}, "details": {"static permittivity": "a mean over directions, with 12.3 along a, 11.3 across it in the plane of a and b, and 19.8 normal to that of the calculated P2/c cell", "electronic permittivity": "a mean over directions, with 4.03 along a, 4.28 across it in the plane of a and b, and 5.15 normal to that of the calculated P2/c cell", "refractive index": "a mean over directions, with 2.01 along a, 2.07 across it in the plane of a and b, and 2.27 normal to that of the calculated P2/c cell"}, "vCPU_hours": 0.093, "longest_run": "Our DFT code, r²SCAN DFPT Γ-point phonons, permittivity and Born charges with their ground state (12 atoms, 108 k-points, further k-points of its own for the field's response): 21 s on 16 vCPUs (Intel Xeon)"}, {"method": "r²SCAN", "program": "VASP 6.6.1", "structure_from": "r²SCAN", "calculation": "the dielectric response", "qualified_as": {"refractive index": "of the electrons alone, at long wavelengths", "birefringence": "of the electrons alone, at long wavelengths; in size"}, "notes": ["VASP calculated the response to a field from finite fields, and the vibrations at Γ from displacements in r²SCAN, for the crystal as our DFT code relaxed it."], "values": {"static permittivity": 14.3, "electronic permittivity": 4.45, "refractive index": 2.11, "birefringence": 0.264}, "details": {"static permittivity": "a mean over directions, with 12.2 along a, 11.3 across it in the plane of a and b, and 19.4 normal to that of the calculated P2/c cell", "electronic permittivity": "a mean over directions, with 3.98 along a, 4.25 across it in the plane of a and b, and 5.11 normal to that of the calculated P2/c cell", "refractive index": "a mean over directions, with 2 along a, 2.06 across it in the plane of a and b, and 2.26 normal to that of the calculated P2/c cell"}}, {"method": "r²SCAN", "program": "our DFT code", "structure_from": "r²SCAN+rVV10", "calculation": "the dielectric response", "qualified_as": {"refractive index": "of the electrons alone, at long wavelengths", "birefringence": "of the electrons alone, at long wavelengths; in size"}, "values": {"electronic permittivity": 4.51, "refractive index": 2.12, "birefringence": 0.261}, "details": {"electronic permittivity": "a mean over directions, with 4.05 along a, 4.32 across it in the plane of a and b, and 5.17 normal to that of the calculated P2/c cell", "refractive index": "a mean over directions, with 2.01 along a, 2.08 across it in the plane of a and b, and 2.27 normal to that of the calculated P2/c cell"}, "vCPU_hours": 0.17, "longest_run": "Our DFT code, r²SCAN+rVV10 finite-difference Γ-point phonons with their ground state (12 atoms, 108 k-points): 33 s on 16 vCPUs (AMD EPYC)", "time_is_shared_with": ["r²SCAN+rVV10"]}, {"method": "r²SCAN", "program": "our DFT code", "structure_from": "r²SCAN+D4", "calculation": "the dielectric response", "qualified_as": {"refractive index": "of the electrons alone, at long wavelengths", "birefringence": "of the electrons alone, at long wavelengths; in size"}, "values": {"electronic permittivity": 4.5, "refractive index": 2.12, "birefringence": 0.261}, "details": {"electronic permittivity": "a mean over directions, with 4.05 along a, 4.3 across it in the plane of a and b, and 5.16 normal to that of the calculated P2/c cell", "refractive index": "a mean over directions, with 2.01 along a, 2.07 across it in the plane of a and b, and 2.27 normal to that of the calculated P2/c cell"}, "vCPU_hours": 0.32, "longest_run": "Our DFT code, r²SCAN+D4 finite-difference Γ-point phonons with their ground state (12 atoms, 108 k-points): 64 s on 16 vCPUs (Intel Xeon)", "time_is_shared_with": ["r²SCAN+D4"]}, {"method": "r²SCAN+D3", "program": "our DFT code", "structure_from": "r²SCAN+D3", "calculation": "the dielectric response", "qualified_as": {"refractive index": "of the electrons alone, at long wavelengths", "birefringence": "of the electrons alone, at long wavelengths; in size"}, "values": {"static permittivity": 14.2, "electronic permittivity": 4.51, "refractive index": 2.12, "birefringence": 0.261}, "details": {"static permittivity": "a mean over directions, with 12 along a, 11.1 across it in the plane of a and b, and 19.6 normal to that of the calculated P2/c cell", "electronic permittivity": "a mean over directions, with 4.05 along a, 4.31 across it in the plane of a and b, and 5.17 normal to that of the calculated P2/c cell", "refractive index": "a mean over directions, with 2.01 along a, 2.08 across it in the plane of a and b, and 2.27 normal to that of the calculated P2/c cell"}, "vCPU_hours": 0.14, "longest_run": "Our DFT code, r²SCAN+D3 DFPT Γ-point phonons, permittivity and Born charges with their ground state (12 atoms, 108 k-points, further k-points of its own for the field's response): 31 s on 16 vCPUs (AMD EPYC)"}, {"method": "r²SCAN+D4", "program": "our DFT code", "structure_from": "r²SCAN+D4", "calculation": "the dielectric response", "values": {"static permittivity": 14.3}, "details": {"static permittivity": "a mean over directions, with 12 along a, 11.2 across it in the plane of a and b, and 19.7 normal to that of the calculated P2/c cell"}, "vCPU_hours": 0.32, "longest_run": "Our DFT code, r²SCAN+D4 finite-difference Γ-point phonons with their ground state (12 atoms, 108 k-points): 64 s on 16 vCPUs (Intel Xeon)", "time_is_shared_with": ["r²SCAN"]}, {"method": "r²SCAN+rVV10", "program": "our DFT code", "structure_from": "r²SCAN+rVV10", "calculation": "the dielectric response", "values": {"static permittivity": 14.2}, "details": {"static permittivity": "a mean over directions, with 12 along a, 11.1 across it in the plane of a and b, and 19.6 normal to that of the calculated P2/c cell"}, "vCPU_hours": 0.17, "longest_run": "Our DFT code, r²SCAN+rVV10 finite-difference Γ-point phonons with their ground state (12 atoms, 108 k-points): 33 s on 16 vCPUs (AMD EPYC)", "time_is_shared_with": ["r²SCAN"]}], "functionals with a Hubbard U": [{"method": "PBE+U", "program": "our DFT code", "structure_from": "PBE+U", "calculation": "the dielectric response", "qualified_as": {"refractive index": "of the electrons alone, at long wavelengths", "birefringence": "of the electrons alone, at long wavelengths; in size"}, "values": {"static permittivity": 16.1, "electronic permittivity": 4.73, "refractive index": 2.17, "birefringence": 0.278}, "details": {"static permittivity": "a mean over directions, with 13.8 along a, 12.6 across it in the plane of a and b, and 22 normal to that of the calculated P2/c cell", "electronic permittivity": "a mean over directions, with 4.25 along a, 4.48 across it in the plane of a and b, and 5.46 normal to that of the calculated P2/c cell", "refractive index": "a mean over directions, with 2.06 along a, 2.12 across it in the plane of a and b, and 2.34 normal to that of the calculated P2/c cell"}, "vCPU_hours": 0.25, "longest_run": "Our DFT code, PBE+U DFPT Γ-point phonons, permittivity and Born charges with their ground state (12 atoms, 108 k-points): 56 s on 16 vCPUs (AMD EPYC)"}], "hybrid functionals": [{"method": "B3LYP", "program": "our DFT code", "structure_from": "B3LYP", "calculation": "the dielectric response", "qualified_as": {"refractive index": "of the electrons alone, at long wavelengths", "birefringence": "of the electrons alone, at long wavelengths; in size"}, "values": {"static permittivity": 15.4, "electronic permittivity": 4.19, "refractive index": 2.05, "birefringence": 0.232}, "details": {"static permittivity": "a mean over directions, with 13.5 along a, 11.9 across it in the plane of a and b, and 20.7 normal to that of the calculated P2/c cell", "electronic permittivity": "a mean over directions, with 3.81 along a, 3.99 across it in the plane of a and b, and 4.76 normal to that of the calculated P2/c cell", "refractive index": "a mean over directions, with 1.95 along a, 2 across it in the plane of a and b, and 2.18 normal to that of the calculated P2/c cell"}, "vCPU_hours": 2.7, "longest_run": "Our DFT code, B3LYP DFPT Γ-point phonons with their ground state (12 atoms, 36 k-points): 5.9 min on 16 vCPUs (AMD EPYC)"}, {"method": "HSE06", "program": "our DFT code", "structure_from": "HSE06", "calculation": "the dielectric response", "qualified_as": {"refractive index": "of the electrons alone, at long wavelengths", "birefringence": "of the electrons alone, at long wavelengths; in size"}, "values": {"static permittivity": 14.7, "electronic permittivity": 4.17, "refractive index": 2.04, "birefringence": 0.22}, "details": {"static permittivity": "a mean over directions, with 13.2 along a, 11.5 across it in the plane of a and b, and 19.6 normal to that of the calculated P2/c cell", "electronic permittivity": "a mean over directions, with 3.81 along a, 3.99 across it in the plane of a and b, and 4.72 normal to that of the calculated P2/c cell", "refractive index": "a mean over directions, with 1.95 along a, 2 across it in the plane of a and b, and 2.17 normal to that of the calculated P2/c cell"}, "vCPU_hours": 8.4, "longest_run": "Our DFT code, HSE06 DFPT permittivity and Born charges with their ground state (12 atoms, 3×3×3 k-mesh, 4×4×4 k-mesh for the field's response in a reduced basis, 6×6×6 k-mesh for the sum of the electric susceptibility, 3×3×3 k-mesh for the exact exchange in that response): 30 min on 16 vCPUs (Intel Xeon)"}, {"method": "HSE06+D3", "program": "our DFT code", "structure_from": "HSE06+D3", "calculation": "the dielectric response", "qualified_as": {"refractive index": "of the electrons alone, at long wavelengths", "birefringence": "of the electrons alone, at long wavelengths; in size"}, "values": {"static permittivity": 14.0, "electronic permittivity": 4.22, "refractive index": 2.05, "birefringence": 0.223}, "details": {"static permittivity": "a mean over directions, with 12.2 along a, 10.9 across it in the plane of a and b, and 18.9 normal to that of the calculated P2/c cell", "electronic permittivity": "a mean over directions, with 3.84 along a, 4.05 across it in the plane of a and b, and 4.76 normal to that of the calculated P2/c cell", "refractive index": "a mean over directions, with 1.96 along a, 2.01 across it in the plane of a and b, and 2.18 normal to that of the calculated P2/c cell"}, "vCPU_hours": 7.3, "longest_run": "Our DFT code, HSE06 DFPT permittivity and Born charges with their ground state (12 atoms, 24 k-points, 32-point k-mesh for the field's response in a reduced basis, 288-point k-mesh for the sum of the electric susceptibility, 3×3×3 k-mesh for the exact exchange in that response): 25 min on 16 vCPUs (Intel Xeon)"}, {"method": "HSEsol", "program": "our DFT code", "structure_from": "HSEsol", "calculation": "the dielectric response", "qualified_as": {"refractive index": "of the electrons alone, at long wavelengths", "birefringence": "of the electrons alone, at long wavelengths; in size"}, "values": {"static permittivity": 14.1, "electronic permittivity": 4.24, "refractive index": 2.06, "birefringence": 0.219}, "details": {"static permittivity": "a mean over directions, with 12.4 along a, 11.1 across it in the plane of a and b, and 18.7 normal to that of the calculated P2/c cell", "electronic permittivity": "a mean over directions, with 3.86 along a, 4.07 across it in the plane of a and b, and 4.77 normal to that of the calculated P2/c cell", "refractive index": "a mean over directions, with 1.97 along a, 2.02 across it in the plane of a and b, and 2.19 normal to that of the calculated P2/c cell"}, "vCPU_hours": 6.3, "longest_run": "Our DFT code, HSEsol DFPT permittivity and Born charges with their ground state (12 atoms, 24 k-points, 32-point k-mesh for the field's response in a reduced basis, 288-point k-mesh for the sum of the electric susceptibility, 3×3×3 k-mesh for the exact exchange in that response): 16 min on 16 vCPUs (AMD EPYC)"}, {"method": "PBE0", "program": "our DFT code", "structure_from": "PBE0", "calculation": "the dielectric response", "qualified_as": {"refractive index": "of the electrons alone, at long wavelengths", "birefringence": "of the electrons alone, at long wavelengths; in size"}, "values": {"static permittivity": 14.7, "electronic permittivity": 4.15, "refractive index": 2.04, "birefringence": 0.218}, "details": {"static permittivity": "a mean over directions, with 13.1 along a, 11.5 across it in the plane of a and b, and 19.5 normal to that of the calculated P2/c cell", "electronic permittivity": "a mean over directions, with 3.79 along a, 3.97 across it in the plane of a and b, and 4.69 normal to that of the calculated P2/c cell", "refractive index": "a mean over directions, with 1.95 along a, 1.99 across it in the plane of a and b, and 2.17 normal to that of the calculated P2/c cell"}, "vCPU_hours": 3.4, "longest_run": "Our DFT code, PBE0 DFPT Γ-point phonons with their ground state (12 atoms, 36 k-points): 6.0 min on 16 vCPUs (AMD EPYC)"}, {"method": "r²SCAN0", "program": "our DFT code", "structure_from": "r²SCAN0", "calculation": "the dielectric response", "qualified_as": {"refractive index": "of the electrons alone, at long wavelengths", "birefringence": "of the electrons alone, at long wavelengths; in size"}, "values": {"static permittivity": 13.8, "electronic permittivity": 4.03, "refractive index": 2.01, "birefringence": 0.209}, "details": {"static permittivity": "a mean over directions, with 12 along a, 10.7 across it in the plane of a and b, and 18.7 normal to that of the calculated P2/c cell", "electronic permittivity": "a mean over directions, with 3.69 along a, 3.86 across it in the plane of a and b, and 4.54 normal to that of the calculated P2/c cell", "refractive index": "a mean over directions, with 1.92 along a, 1.97 across it in the plane of a and b, and 2.13 normal to that of the calculated P2/c cell"}, "vCPU_hours": 3.8, "longest_run": "Our DFT code, r²SCAN0 DFPT Γ-point phonons with their ground state (12 atoms, 36 k-points): 8.9 min on 16 vCPUs (Intel Xeon)"}, {"method": "r²SCANh", "program": "our DFT code", "structure_from": "r²SCANh", "calculation": "the dielectric response", "qualified_as": {"refractive index": "of the electrons alone, at long wavelengths", "birefringence": "of the electrons alone, at long wavelengths; in size"}, "values": {"static permittivity": 14.2, "electronic permittivity": 4.27, "refractive index": 2.07, "birefringence": 0.238}, "details": {"static permittivity": "a mean over directions, with 12.2 along a, 11.1 across it in the plane of a and b, and 19.3 normal to that of the calculated P2/c cell", "electronic permittivity": "a mean over directions, with 3.87 along a, 4.09 across it in the plane of a and b, and 4.86 normal to that of the calculated P2/c cell", "refractive index": "a mean over directions, with 1.97 along a, 2.02 across it in the plane of a and b, and 2.21 normal to that of the calculated P2/c cell"}, "vCPU_hours": 2.9, "longest_run": "Our DFT code, r²SCANh DFPT Γ-point phonons with their ground state (12 atoms, 36 k-points): 5.7 min on 16 vCPUs (AMD EPYC)"}]}, "notes_on_the_results": {"notes_on_several_methods": [{"methods": ["LDA", "BLYP", "PBEsol", "revPBE", "RPBE", "revPBE+D3"], "note": "The k-mesh may be coarse for the vibrations. It wasn't refined further, since a small error in their forces would change the static permittivity by under 4%."}]}}